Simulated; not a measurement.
{"formula": "Ag3Au2Zn2", "space_group": "Immm", "property": "relaxed structure and formation energy", "method": {"name": "r²SCAN", "program": "dft", "known_error": "On alloys and other crystals with few anions or none in our tests, it missed measured formation enthalpies by 0.05 eV per atom and volumes by 1.5% on average. Its competing phases and elements may have used any of our builds. Put on one zero, their energies agreed within 0.13 meV per atom in nine of ten, but about one magnetic run in fifty ended in another state."}, "notes": ["A learned potential took the relaxation's first steps, and DFT finished it. No distortion of lower symmetry was looked for, except any that an order of spins or orbitals brings, so the crystal may be unstable against one.", "The values with spin–orbit coupling rest on a further run, with no atom moved. All the others leave it out.", "The hull is built from a list of measured and predicted phases of these elements, in the same method. Most of those were relaxed by a learned potential and then loosely by DFT, which in a few left the potential's cell as it was.", "In our tests the cohesive energies of 22 transition metals missed by 0.4 eV per atom on average, and a compound carries its elements' errors in proportion.", "The states at the Fermi level are averaged over about 0.1 eV.", "A label such as Ag1 counts that element's sites, in the structure's order.", "The formation energy is relative to fcc Ag, fcc Au and hcp Zn.", "Our list of phases has no other structure of this formula, so none was compared."], "values": {"formation_energy_eV_per_atom": -0.084, "energy_above_hull_meV_per_atom": 61, "cohesive_energy_eV_per_atom": 2.71, "band_gap_eV": 0.0, "states_at_fermi_level_per_eV_per_atom": 0.31, "unenhanced_sommerfeld_coefficient_mJ_per_K2_per_mol_of_atoms": 0.73, "density_g_per_cm3": 12.06, "volume_Å3_per_atom": 16.68, "magnetic_order": "none", "formation_energy_with_spin_orbit_eV_per_atom": -0.087, "band_gap_with_spin_orbit_eV": 0.0, "states_at_fermi_level_with_spin_orbit_per_eV_per_atom": 0.31, "dimensions_of_bonding": 3, "is_polar": false, "nearest_neighbours_Å": {"Au–Zn": 2.58, "Ag–Zn": 2.67, "Ag–Ag": 2.9}, "neighbours": {"Ag1": "2 Ag at 2.90 Å, 8 Au at 2.92 Å and 4 Zn at 3.22 Å", "Ag2": "5 Zn (1 at 2.67 and 4 at 2.79 Å), 6 Ag (2 at 2.90 and 4 at 3.00 Å) and 2 Au at 2.95 Å", "Au": "2 Zn at 2.58 Å, 3 Au (1 at 2.81 and 2 at 2.90 Å) and 6 Ag (4 at 2.92 and 2 at 2.95 Å)", "Zn": "2 Au at 2.58 Å, 7 Ag (1 at 2.67, 4 at 2.79 and 2 at 3.22 Å) and 2 Zn at 2.90 Å"}, "lowest_mixture_of_other_formulas": [{"formula": "AgAuZn", "space_group": "P6_3/mmc", "share_of_atoms": 0.857, "formation_energy_eV_per_atom": -0.169, "structure_is_by_analogy": true}, {"formula": "Ag", "share_of_atoms": 0.143}], "energy_above_that_mixture_meV_per_atom": 61}, "structure": {"cell": {"a": 2.896, "b": 4.234, "c": 19.045}, "sites": [["Ag", "2a", 0, 0, 0], ["Ag", "4j", 0.5, 0, 0.2911], ["Au", "4i", 0, 0, 0.4262], ["Zn", "4j", 0.5, 0, 0.1508]], "relaxed_in": "r²SCAN", "before_relaxation": {"source": "a calculated one from the Alexandria database", "space_group": "Immm", "cell": {"a": 2.927, "b": 4.253, "c": 19.415}, "sites": [["Ag", "2a", 0, 0, 0], ["Ag", "4j", 0.5, 0, 0.2915], ["Au", "4i", 0, 0, 0.4265], ["Zn", "4j", 0.5, 0, 0.152]]}}, "notes_on_the_results": {"notes": ["No lower state came from starting with parallel spins."]}, "run_times": {"relaxation_and_ground_state": ["The learned potential PET-MAD, first guess at the structure, which DFT may not use (7 atoms): 11 s on 4 vCPUs (AMD EPYC).", "r²SCAN single point, 5 runs (7 atoms): from 8 s (336 k-points, light settings) to 18 s (784 k-points) on 4 vCPUs (AMD EPYC), summing to 66 s.", "r²SCAN relaxation, 2 runs (7 atoms): 11 s (405 k-points, 5 steps) and 17 s (784 k-points, 6 steps) on 16 vCPUs (AMD EPYC).", "r²SCAN single point with band energies (7 atoms, 405 k-points, bands at 370 k-points): 9 s on 16 vCPUs (AMD EPYC).", "r²SCAN single point with density of states (7 atoms, 200 k-points, 1,600-point k-mesh for the density of states): 24 s on 4 vCPUs (AMD EPYC).", "r²SCAN+SOC single point with density of states (7 atoms, 200 k-points, 1,600-point k-mesh for the density of states): 28 s on 16 vCPUs (AMD EPYC).", "Together these used 24 vCPU-minutes."]}}